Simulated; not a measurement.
{"material": "AlN with B on 8.33% of the cation sites, as a (0001) film at -2% biaxial strain", "wanted": "its permittivity, stiffness and piezoelectric constants", "series": ["AlN with 4 X on cation sites, in a cell of 48 formula units, as a film at -2% strain: the element X changes", "AlN with n B on cation sites, in a cell of 48 formula units, as a film at -2% strain: the number n changes", "AlN with 4 B on cation sites, in a cell of 48 formula units, as a film: the strain changes", "Wurtzites with 4 B on cation sites, in a cell of 48 formula units, as a film at -2% strain: the host changes"], "method": "Plane-wave PAW DFT in our DFT code, at 0 K, in a neutral periodic cell of 48 formula units, Al44B4N48, with a smooth cutoff centred at 570 eV (510 in HSE06). Structures were searched with the learned potential PET-MAD, and relaxed on the forces of r²SCAN+rVV10. The cations are in one fixed quasi-random arrangement. The film is a bulk cell with no surfaces, whose plane is held at this strain from the same composition's stress-free wurtzite phase (positive is tensile). Its height is free. Values in r²SCAN, PBEsol and LDA are each relaxed again in that functional, on its own lattice. Gaps are between the last filled and the first empty level on four k-points that include Γ, after a search for lower electronic states, and HSE06's are on the r²SCAN+rVV10 structures. Optical permittivities and Born charges are by perturbation theory, on k-points that our DFT code refines. The ions' harmonic response, the stiffness and the Berry phases are by finite differences on the k-point (¼, ¼, ¼).", "definitions": "Permittivities are relative and at fixed strain, stiffnesses are at fixed field, and piezoelectric constants are the proper ones. All are those of one domain, with no part from moving walls, hopping defects or a change of phase. Axis 3 is c, from a cation to the anion that it bonds along c, and the tensors are averaged about it. d33f = e33/C33 and e31f = e31 − e33·C13/C33 are a clamped film's, kt² = e33²/(e33² + ε₀·ε33·C33), and the sound speed is the longitudinal one at open circuit. Stiffnesses are the slopes of the stress in the strained state, and C13 is that of σ3. The effective polar frequency is that at which one vibration with all the Born charges' strength would give the ions' part of the permittivity. The shifts are means along axis 3, for a field or a strain along it, and linearity is tested only there. Coordinations are Hoppe's effective ones.", "known_errors": ["Mean errors of r²SCAN+rVV10 against measurements at room temperature, with marks that were set beforehand: undoped wurtzites' stiffness, 5% on 15 values (mark 10%); undoped wurtzites' piezoelectric constants, 17% on 6 values (mark 20%); undoped wurtzites' static permittivity, 8% on 5 values (mark 15%); AlScN's stiffness, 5% on 14 values (mark 10%) and 8% on 6 changes with doping (mark 50%); AlScN's piezoelectric constants e, 10% on 11 values (mark 20%) and 22% on 2 changes with doping (mark 50%); AlScN's piezoelectric constants d, 13% on 7 values (mark 30%); d33 in wurtzite alloys other than AlScN, 57% on 4 values (mark 30%), which misses; their gain in d33, 37% on 6 changes with doping (mark 50%); AlN alloys' coupling, 36% on 7 values (mark 30%) and 65% on 2 changes with doping (mark 50%), which misses; AlN alloys' sound speed, 6% on 5 values (mark 7%) and 20% on 3 changes with doping (mark 50%); AlN alloys' static permittivity, 19% on 8 values (mark 20%); wurtzites' optical permittivity, 12% on 11 values (mark 10%) and 37% on 5 changes with doping (mark 50%), which misses.", "For AlN and its alloys alone, the sizes were off by these amounts: static permittivity −35 to +15% (9 values); constants e −13 to +24% (14 values); constants d −22 to +28% (9 values); coupling −4 to +94% (7 values); stiffness −16 to +14% (19 values); optical permittivity −6 to −3% (3 values).", "Most alloys' measured values are films' or resonators', and laboratories differ by up to about half, so that error may not all be the method's. Strained films, GaN's piezoelectric constants and hosts other than AlN, GaN and ZnO weren't checked against measurements.", "Against denser k-meshes, in three alloys, the semilocal permittivities, stiffnesses and e33 moved by 0.2% at most, and the shears' e by under 2%.", "In 8 polar cells VASP, along our DFT code's patterns of shifts, differed on average by 12.6% in the ions' part of ε33, 1.2% in e33 and 0.3% in C33.", "In 12 nitride alloys, the standard deviation between two or three quasi-random arrangements was 0 to 8% in e33, 1 to 12% in d33f and 0 to 5% in ε33."], "phases": {"wurtzite": {"static_permittivity_33": {"r²SCAN+rVV10": 9.4, "r²SCAN": 9.46, "PBEsol": 9.87, "LDA": 9.57}, "static_permittivity_11": {"r²SCAN+rVV10": 7.77, "r²SCAN": 7.78, "PBEsol": 8.23, "LDA": 8.03}, "optical_permittivity_33": {"r²SCAN+rVV10": 4.47, "r²SCAN": 4.45, "PBEsol": 4.85, "LDA": 4.75}, "optical_permittivity_11": {"r²SCAN+rVV10": 4.21, "r²SCAN": 4.2, "PBEsol": 4.57, "LDA": 4.48}, "e33_C_per_m2": {"r²SCAN+rVV10": 0.93, "r²SCAN": 0.87, "PBEsol": 1.08, "LDA": 1.15}, "e31_C_per_m2": {"r²SCAN+rVV10": -0.66, "r²SCAN": -0.64, "PBEsol": -0.72, "LDA": -0.75}, "e15_C_per_m2": {"r²SCAN+rVV10": -0.41, "r²SCAN": -0.39, "PBEsol": -0.45, "LDA": -0.47}, "d33f_pm_per_V": {"r²SCAN+rVV10": 2.08, "r²SCAN": 1.96, "PBEsol": 2.56, "LDA": 2.61}, "e31f_C_per_m2": {"r²SCAN+rVV10": -0.91, "r²SCAN": -0.87, "PBEsol": -1.01, "LDA": -1.06}, "thickness_coupling_kt2_percent": {"r²SCAN+rVV10": 2.3, "r²SCAN": 2.0, "PBEsol": 3.1, "LDA": 3.4}, "C33_GPa": {"r²SCAN+rVV10": 448, "r²SCAN": 445, "PBEsol": 421, "LDA": 443}, "C11_GPa": {"r²SCAN+rVV10": 468, "r²SCAN": 467, "PBEsol": 434, "LDA": 455}, "C12_GPa": {"r²SCAN+rVV10": 177, "r²SCAN": 174, "PBEsol": 171, "LDA": 180}, "C13_GPa": {"r²SCAN+rVV10": 116, "r²SCAN": 114, "PBEsol": 115, "LDA": 121}, "C44_GPa": {"r²SCAN+rVV10": 120, "r²SCAN": 121, "PBEsol": 109, "LDA": 113}, "sound_speed_along_c_km_per_s": {"r²SCAN+rVV10": 11.61, "r²SCAN": 11.57, "PBEsol": 11.34, "LDA": 11.51}, "gap_eV": {"r²SCAN+rVV10": 5.26, "r²SCAN": 5.27, "PBEsol": 4.46, "LDA": 4.71, "HSE06": 6.03}, "lattice_constants_A": {"r²SCAN+rVV10": [3.0, 4.96], "r²SCAN": [3.003, 4.966], "PBEsol": [3.008, 4.972], "LDA": [2.985, 4.933]}, "what_explains_them_in_r²SCAN+rVV10": {"c_over_a": 1.653, "mean_u": 0.3766, "least_and_most_buckling_of_a_column_A": [0.56, 0.72], "volume_per_cation_site_A3": 19.33, "density_g_per_cm3": 3.405, "by_element": {"Al": {"coordination": 4.0, "bond_A": 1.864, "bader_charge_e": 2.5, "born_charge_11_33_e": [2.53, 2.67], "shift_against_N_pm_per_MV_per_cm": 0.19, "shift_against_N_pm_per_percent_of_strain": 0.8}, "B": {"coordination": 3.9, "bond_A": 1.641, "bader_charge_e": 2.21, "born_charge_11_33_e": [2.31, 2.39], "shift_against_N_pm_per_MV_per_cm": 0.25, "shift_against_N_pm_per_percent_of_strain": -0.78}, "N": {"coordination": 3.8, "bond_A": 1.831, "bader_charge_e": -2.48, "born_charge_11_33_e": [-2.51, -2.65]}}, "mean_stress_in_the_plane_GPa": -11.0, "effective_polar_frequency_11_33_per_cm": [713, 639], "ions'_part_of_the_permittivity_33": {"linear": 4.93, "between fields of ±1 MV/cm": 4.93}, "with_the_ions_clamped": {"e33_C_per_m2": -0.55, "C33_GPa": 536}, "ions'_part_of_e33_C_per_m2": {"linear": 1.48, "between strains of ±0.5%": 1.48}}}}, "changes": {"from": "AlN with B on 8.33% of the cation sites, as a (0001) film at 0% biaxial strain", "the wurtzite phase's static permittivity along c": {"r²SCAN+rVV10": -0.21, "r²SCAN": -0.19, "PBEsol": -0.31, "LDA": -0.32, "methods_agree_on_the_sign": "yes"}, "the wurtzite phase's e33, in C/m²": {"r²SCAN+rVV10": -0.46, "r²SCAN": -0.47, "PBEsol": -0.43, "LDA": -0.43, "methods_agree_on_the_sign": "yes"}, "the wurtzite phase's d33 with its plane clamped, in pm/V": {"r²SCAN+rVV10": -1.43, "r²SCAN": -1.42, "PBEsol": -1.56, "LDA": -1.5, "methods_agree_on_the_sign": "yes"}, "the wurtzite phase's thickness coupling kt², in %": {"r²SCAN+rVV10": -3.1, "r²SCAN": -3.0, "PBEsol": -3.4, "LDA": -3.5, "methods_agree_on_the_sign": "yes"}, "the wurtzite phase's C33, in GPa": {"r²SCAN+rVV10": 52, "r²SCAN": 51, "PBEsol": 54, "LDA": 58, "methods_agree_on_the_sign": "yes"}}, "r²SCAN+rVV10_structure_of_the_wurtzite_phase": {"cell_A": [[9.0, 0.0, 0.0], [0.0, 10.392, 0.0], [0.0, 0.0, 9.921]], "fractional_positions": {"Al": "0.0006 0.9979 0.0007; 0.1681 0.2500 0.0004; 0.9989 0.1667 0.2503; 0.1724 0.4173 0.2544; 0.0052 0.0007 0.5010; 0.1727 0.2474 0.5012; 0.9997 0.1658 0.7519; 0.1731 0.4160 0.7444; 0.0013 0.4995 0.0010; 0.1690 0.7504 0.9999; 0.9970 0.6668 0.2507; 0.1716 0.9175 0.2558; 0.0067 0.5020 0.5013; 0.1740 0.7475 0.5020; 0.9991 0.6671 0.7517; 0.1708 0.9168 0.7442; 0.3341 0.9997 0.9989; 0.4986 0.2545 0.9932; 0.3371 0.1636 0.2534; 0.4980 0.4233 0.2525; 0.4940 0.2533 0.5045; 0.3356 0.1691 0.7453; 0.3350 0.4990 0.9925; 0.5017 0.7488 0.0040; 0.3379 0.6607 0.2543; 0.5000 0.9141 0.2552; 0.4965 0.7474 0.4952; 0.3389 0.6599 0.7449; 0.4978 0.9165 0.7443; 0.6647 0.0002 0.0003; 0.8327 0.2513 0.0016; 0.6650 0.1697 0.2503; 0.8306 0.4237 0.2517; 0.6597 0.0033 0.5010; 0.8333 0.2524 0.5012; 0.6645 0.1727 0.7512; 0.8279 0.4174 0.7503; 0.6619 0.5021 0.9985; 0.8287 0.7477 0.0050; 0.8284 0.9130 0.2520; 0.6569 0.5021 0.4982; 0.8302 0.7490 0.4951; 0.6617 0.6623 0.7497; 0.8304 0.9150 0.7498", "B": "0.3350 0.9994 0.5014; 0.4993 0.4174 0.7411; 0.3389 0.4955 0.5012; 0.6649 0.6667 0.2511", "N": "0.9995 0.9957 0.1915; 0.1693 0.2489 0.1915; 0.0015 0.1692 0.4384; 0.1884 0.4224 0.4480; 0.9992 0.9981 0.6890; 0.1658 0.2484 0.6878; 0.9996 0.1662 0.9412; 0.1668 0.4162 0.9341; 0.0033 0.4991 0.1910; 0.1701 0.7500 0.1917; 0.0030 0.6702 0.4384; 0.1875 0.9227 0.4474; 0.9999 0.4998 0.6895; 0.1695 0.7464 0.6895; 0.9988 0.6680 0.9420; 0.1682 0.9170 0.9345; 0.3364 0.9980 0.1860; 0.4998 0.2562 0.1859; 0.3359 0.1474 0.4460; 0.4795 0.4229 0.4418; 0.3354 0.0028 0.6685; 0.4998 0.2695 0.6941; 0.3336 0.1655 0.9346; 0.4991 0.4188 0.9146; 0.3338 0.4994 0.1805; 0.5165 0.7414 0.1986; 0.3341 0.6439 0.4466; 0.4805 0.9229 0.4457; 0.3514 0.4899 0.6764; 0.5013 0.7494 0.6829; 0.3352 0.6668 0.9355; 0.4991 0.9150 0.9354; 0.6643 0.0011 0.1905; 0.8320 0.2544 0.1902; 0.6628 0.1720 0.4395; 0.8325 0.4212 0.4410; 0.6646 0.0044 0.6891; 0.8340 0.2507 0.6892; 0.6663 0.1675 0.9393; 0.8311 0.4186 0.9402; 0.6637 0.5186 0.1943; 0.8140 0.7401 0.1968; 0.6640 0.6678 0.4187; 0.8315 0.9193 0.4402; 0.6475 0.4914 0.6903; 0.8290 0.7460 0.6852; 0.6652 0.6670 0.9360; 0.8321 0.9148 0.9403"}}, "run_times": ["one phase's search with PET-MAD, and its r²SCAN+rVV10 relaxations in our DFT code (96 atoms): 126 s on 4 vCPUs (AMD EPYC).", "one phase's search with PET-MAD, and its r²SCAN+rVV10 relaxations in our DFT code (96 atoms): 102 s on 8 vCPUs (AMD EPYC).", "one phase's r²SCAN+rVV10 relaxations in our DFT code as a clamped film, with starts and steps from PET-MAD (96 atoms): 159 s on 4 vCPUs (AMD EPYC).", "r²SCAN+rVV10 relaxations and responses to fields and strains, for 1 phase, in our DFT code (96 atoms): 697 s on 8 vCPUs (AMD EPYC).", "the phases relaxed again in r²SCAN, in our DFT code, with steps from PET-MAD (96 atoms): 64 s on 4 vCPUs (AMD EPYC).", "r²SCAN relaxations and responses to fields and strains, for 1 phase, in our DFT code (96 atoms): 412 s on 8 vCPUs (AMD EPYC).", "the phases relaxed again in PBEsol, in our DFT code, with steps from PET-MAD (96 atoms): 61 s on 4 vCPUs (AMD EPYC).", "PBEsol relaxations and responses to fields and strains, for 1 phase, in our DFT code (96 atoms): 320 s on 8 vCPUs (AMD EPYC).", "the phases relaxed again in LDA, in our DFT code, with steps from PET-MAD (96 atoms): 53 s on 4 vCPUs (AMD EPYC).", "LDA relaxations and responses to fields and strains, for 1 phase, in our DFT code (96 atoms): 217 s on 8 vCPUs (AMD EPYC).", "HSE06 single points in our DFT code, with a search for lower electronic states (96 atoms): 10 s on one H200."]}